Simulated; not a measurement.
{"formula": "CaMg2Si2", "space_group": "I4/mmm", "property": "Bader charges", "method": {"name": "r²SCAN, with Bader's analysis of the density", "program": "our DFT code", "known_error": "In our tests on over 100 crystals, our DFT code's and VASP's mean charges of an element differed by 0.01 e in the median, and by about 0.3 e at most, in perchlorates, where our DFT code's match a calculation with all the electrons."}, "notes": ["A Bader charge is not an oxidation state: in a salt it's usually smaller, and in an alloy it also counts how the atoms share the space.", "Our own script averages the atoms' charges, and gives any maximum of the density on a bond between two like atoms of a non-metal or metalloid to those atoms.", "Electrons between the atoms, as in an electride, count as an atom's unless the density has a maximum there."], "values": {"mean_charges_e": {"Ca": 1.4, "Mg": 1.51, "Si": -2.21}, "mean_basin_volumes_Å3": {"Ca": 15.4, "Mg": 6.9, "Si": 38.8}}, "structure": {"cell": {"a": 4.376, "c": 11.155}, "sites": [["Ca", "2a", 0, 0, 0], ["Mg", "4d", 0, 0.5, 0.25], ["Si", "4e", 0, 0, 0.393]], "relaxed_in": "r²SCAN", "starting_structure": "a calculated one from the Open Quantum Materials Database"}, "ground_state": {"method": "r²SCAN", "program": "our DFT code", "energy_above_hull_meV_per_atom": 29, "magnetic_order": "none"}, "run_times": {"this_property": ["Our DFT code, r²SCAN single point with Bader charges (5 atoms, 864 k-points): 10 s on 4 vCPUs (AMD EPYC)."]}}